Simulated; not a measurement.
{"formula": "C20H28N4NiO14", "space_group": "P-1", "property": "electric field gradients and quadrupole couplings", "method": {"name": "r²SCAN+rVV10", "program": "our DFT code", "known_error": "In our tests on 74 crystals, none a known magnet or with a U, 83 quadrupole couplings lay typically 10% from the measured ones, but small ones can be far off, and in four salts with nearly degenerate d orbitals Fe's Mössbauer splittings were mostly 1.6 to 3 times too large."}, "notes": ["The gradients are for atoms at rest. Vzz is the tensor's principal value of largest size. A coupling is the size of eQVzz/h, for the isotope's tabulated quadrupole moment Q (Stone, IAEA, INDC(NDS)-0833, 2021). A site's number counts its element's sites in the structure's order.", "The gradient at Ni is less sure than the known error says. In our repeats of gradients over 0.3 × 10²¹ V/m² that passed our other checks, our DFT code's and VASP's sizes differed by over a quarter at 17 of 48 sites of Ni and 12 of 44 of Ir, against 4% of all others.", "The gradients are those of the magnetic state, whose order, uneven filling of the orbitals or slight distortion can give a site a gradient or an asymmetry that the structure's symmetry forbids. Where it makes a site's atoms differ, the largest is given. An NQR line leaves out the hyperfine field of that order, which would split it.", "Our tests had no ²H, and no ¹⁴N in a molecule. Where water or a CH₃, NH₃ or NH₄ group turns, a measured coupling is an average, and can be far smaller.", "The remaining notes are on the crystal's structure and ground state.", "Without a U, the gap in r²SCAN+rVV10 of a compound with moments on an open d shell can be several times too narrow.", "r²SCAN+rVV10 can choose the wrong magnetic order, or give one to a crystal that really has none."], "caution": "Some of these results are doubtful; see the notes after them.", "values": {"sites": {"N1": {"Vzz_1e21_V_per_m2": -3.66, "asymmetry": 0.61, "Vzz_axis": "at 90° to the line to its nearest atom, an H", "isotope": "14N", "quadrupole_coupling_size_MHz": 1.81, "highest_NQR_line_MHz": 1.63}, "N2": {"Vzz_1e21_V_per_m2": -6.28, "asymmetry": 0.44, "Vzz_axis": "at 89° to the line to its nearest atom, an H", "isotope": "14N", "quadrupole_coupling_size_MHz": 3.1, "highest_NQR_line_MHz": 2.67}, "H1": {"Vzz_1e21_V_per_m2": 2.84, "asymmetry": 0.12, "isotope": "2H", "quadrupole_coupling_size_MHz": 0.197, "highest_NQR_line_MHz": 0.153}, "H2": {"Vzz_1e21_V_per_m2": 2.85, "asymmetry": 0.07, "isotope": "2H", "quadrupole_coupling_size_MHz": 0.197, "highest_NQR_line_MHz": 0.151}, "H3": {"Vzz_1e21_V_per_m2": 2.92, "asymmetry": 0.15, "isotope": "2H", "quadrupole_coupling_size_MHz": 0.202, "highest_NQR_line_MHz": 0.159}, "H4": {"Vzz_1e21_V_per_m2": 2.85, "asymmetry": 0.09, "isotope": "2H", "quadrupole_coupling_size_MHz": 0.197, "highest_NQR_line_MHz": 0.152}, "H5": {"Vzz_1e21_V_per_m2": 2.92, "asymmetry": 0.11, "isotope": "2H", "quadrupole_coupling_size_MHz": 0.202, "highest_NQR_line_MHz": 0.157}, "H6": {"Vzz_1e21_V_per_m2": 2.84, "asymmetry": 0.07, "isotope": "2H", "quadrupole_coupling_size_MHz": 0.196, "highest_NQR_line_MHz": 0.151}, "H7": {"Vzz_1e21_V_per_m2": 2.99, "asymmetry": 0.2, "isotope": "2H", "quadrupole_coupling_size_MHz": 0.207, "highest_NQR_line_MHz": 0.166}, "H8": {"Vzz_1e21_V_per_m2": 2.69, "asymmetry": 0.08, "isotope": "2H", "quadrupole_coupling_size_MHz": 0.186, "highest_NQR_line_MHz": 0.143}, "H9": {"Vzz_1e21_V_per_m2": 2.82, "asymmetry": 0.05, "isotope": "2H", "quadrupole_coupling_size_MHz": 0.195, "highest_NQR_line_MHz": 0.148}, "H10": {"Vzz_1e21_V_per_m2": 3.26, "asymmetry": 0.18, "isotope": "2H", "quadrupole_coupling_size_MHz": 0.225, "highest_NQR_line_MHz": 0.179}, "H11": {"Vzz_1e21_V_per_m2": 3.04, "asymmetry": 0.12, "isotope": "2H", "quadrupole_coupling_size_MHz": 0.21, "highest_NQR_line_MHz": 0.164}, "H12": {"Vzz_1e21_V_per_m2": 3.37, "asymmetry": 0.12, "isotope": "2H", "quadrupole_coupling_size_MHz": 0.233, "highest_NQR_line_MHz": 0.182}, "H13": {"Vzz_1e21_V_per_m2": 3.21, "asymmetry": 0.13, "isotope": "2H", "quadrupole_coupling_size_MHz": 0.222, "highest_NQR_line_MHz": 0.174}, "H14": {"Vzz_1e21_V_per_m2": 3.49, "asymmetry": 0.11, "isotope": "2H", "quadrupole_coupling_size_MHz": 0.241, "highest_NQR_line_MHz": 0.188}, "Ni": {"Vzz_1e21_V_per_m2": -0.72, "asymmetry": 0.35, "isotope": "61Ni", "quadrupole_coupling_size_MHz": 2.82, "highest_NQR_line_MHz": 1.44}, "C1": {"Vzz_1e21_V_per_m2": -3.26, "asymmetry": 0.67}, "C2": {"Vzz_1e21_V_per_m2": 1.76, "asymmetry": 0.41}, "C3": {"Vzz_1e21_V_per_m2": -3.18, "asymmetry": 0.63}, "C4": {"Vzz_1e21_V_per_m2": 3.74, "asymmetry": 0.58}, "C5": {"Vzz_1e21_V_per_m2": 2.16, "asymmetry": 0.47}, "C6": {"Vzz_1e21_V_per_m2": 3.61, "asymmetry": 0.33}, "C7": {"Vzz_1e21_V_per_m2": 2.96, "asymmetry": 0.04}, "C8": {"Vzz_1e21_V_per_m2": 2.64, "asymmetry": 0.23}, "C9": {"Vzz_1e21_V_per_m2": 3.64, "asymmetry": 0.17}, "C10": {"Vzz_1e21_V_per_m2": 2.69, "asymmetry": 0.23}, "O1": {"Vzz_1e21_V_per_m2": -10.4, "asymmetry": 0.89, "isotope": "17O", "quadrupole_coupling_size_MHz": 6.43, "highest_NQR_line_MHz": 1.73}, "O2": {"Vzz_1e21_V_per_m2": -10.5, "asymmetry": 0.97, "isotope": "17O", "quadrupole_coupling_size_MHz": 6.48, "highest_NQR_line_MHz": 1.72}, "O3": {"Vzz_1e21_V_per_m2": -12.1, "asymmetry": 0.57, "isotope": "17O", "quadrupole_coupling_size_MHz": 7.49, "highest_NQR_line_MHz": 2.13}, "O4": {"Vzz_1e21_V_per_m2": -12.2, "asymmetry": 0.73, "isotope": "17O", "quadrupole_coupling_size_MHz": 7.52, "highest_NQR_line_MHz": 2.08}, "O5": {"Vzz_1e21_V_per_m2": -12.9, "asymmetry": 0.79, "isotope": "17O", "quadrupole_coupling_size_MHz": 7.97, "highest_NQR_line_MHz": 2.18}, "O6": {"Vzz_1e21_V_per_m2": -12.7, "asymmetry": 0.53, "isotope": "17O", "quadrupole_coupling_size_MHz": 7.85, "highest_NQR_line_MHz": 2.24}, "O7": {"Vzz_1e21_V_per_m2": -12.8, "asymmetry": 0.54, "isotope": "17O", "quadrupole_coupling_size_MHz": 7.95, "highest_NQR_line_MHz": 2.27}}}, "structure": {"cell": {"a": 7.003, "b": 9.157, "c": 10.55, "alpha": 114.84, "beta": 106.99, "gamma": 93.77}, "sites": [["N", "2i", 0.1223, 0.5096, 0.2277], ["N", "2i", 0.2655, 1.0039, 0.5168], ["H", "2i", 0.0625, 0.9101, 0.7702], ["H", "2i", 0.0653, 0.4629, 0.3895], ["H", "2i", 0.1057, 0.3868, 0.159], ["H", "2i", 0.1423, 0.7604, 0.5719], ["H", "2i", 0.1645, 0.1944, 0.2933], ["H", "2i", 0.185, 0.5714, 0.074], ["H", "2i", 0.2636, 0.0435, 0.6224], ["H", "2i", 0.2619, 0.8705, 0.2366], ["H", "2i", 0.2415, 0.3449, 0.746], ["H", "2i", 0.3202, 0.0853, 0.4869], ["H", "2i", 0.3238, 0.8775, 0.9841], ["H", "2i", 0.3932, 0.0482, 0.1203], ["H", "2i", 0.3906, 0.3598, 0.5244], ["H", "2i", 0.4824, 0.3074, 0.4007], ["Ni", "1a", 0, 0, 0], ["C", "2i", 0.1073, 0.5601, 0.3638], ["C", "2i", 0.147, 0.7237, 0.4612], ["C", "2i", 0.1763, 0.621, 0.1844], ["C", "2i", 0.2114, 0.8438, 0.4216], ["C", "2i", 0.2195, 0.786, 0.2762], ["C", "2i", 0.2383, 0.1914, 0.9108], ["C", "2i", 0.3565, 0.4127, 0.857], ["C", "2i", 0.3839, 0.3465, 0.9564], ["C", "2i", 0.4298, 0.6407, 0.7932], ["C", "2i", 0.4695, 0.5667, 0.8993], ["O", "2i", 0.0286, 0.1638, 0.2143], ["O", "2i", 0.1447, 0.1993, 0.9992], ["O", "2i", 0.2117, 0.0693, 0.7888], ["O", "2i", 0.2843, 0.948, 0.0692], ["O", "2i", 0.3877, 0.2624, 0.4345], ["O", "2i", 0.4069, 0.5509, 0.6591], ["O", "2i", 0.4204, 0.7905, 0.846]], "relaxed_in": "r²SCAN+rVV10", "starting_structure": "a measured one from the Crystallography Open Database"}, "ground_state": {"method": "r²SCAN+rVV10", "program": "our DFT code", "energy_above_hull_meV_per_atom": 121, "magnetic_order": "ferromagnetic", "kind_of_order_is_decided_in_this_method": false}, "notes_on_the_results": {"notes": ["By Löwdin's projections, N1's p orbital along the axis of Vzz holds 1.46 electrons, and the two across it 1.26 each on average; N2's p orbital along the axis of Vzz holds 1.62 electrons, and the two across it 1.30 each on average. These counts move charge from anions to cations, so they compare only between sites with like neighbours, and to about 0.03 electron. In our tests such counts followed large changes of a gradient, but not always those of about 10%.", "Where the asymmetry is near 1, Vzz's sign and axis say little.", "The remaining notes are on the crystal's structure and ground state.", "Its volume ends 5% smaller than in the measured structure from which it began. The calculation leaves out thermal and zero-point expansion.", "The magnetic order is undecided, since the lowest states are too close to rank with confidence. The spins lie 7.0 Å or more apart and hardly couple, so they would be paramagnetic at all but the lowest temperatures.", "The gap depends on the order: in r²SCAN+rVV10 and on the same k-points, another state, with opposed spins and no net moment, has a gap that is 0.08 eV wider."]}, "run_times": {"this_property": ["Our DFT code, r²SCAN+rVV10 single point with electric field gradients (67 atoms, 96 k-points, spin-polarised): 2.7 min on 16 vCPUs (AMD EPYC).", "Our DFT code, r²SCAN+rVV10 single point (67 atoms, 96 k-points, spin-polarised): 3.0 min on 16 vCPUs (AMD EPYC).", "Together these used 91 vCPU-minutes."]}}